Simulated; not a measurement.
{"formula": "LaMnCo2", "space_group": "R-3m", "property": "orbital make-up of the electronic states", "method": {"name": "r²SCAN, with Löwdin's projections of the states", "program": "our DFT code", "known_error": "In our tests on 61 crystals, our DFT code and VASP agreed within 0.05 eV on a centre and 1 point on a share nine times in ten, but another choice of orbitals often changes a share by 10 to 60% of itself, and typically moves a centre by 0.1 eV, or by 0.3 for an early metal's d and 0.7 for a metal's p."}, "notes": ["Our DFT code projects the states on free atoms' orbitals, made orthogonal by Löwdin's method, and our own script averages over energy, so counts and shares are approximate.", "A shell's centre is the mean energy of the middle 80% of its filled states, over all its element's atoms, and its marks are the means around their 10% and 90% points. Its count includes its share of the bonds, so a formally empty shell has one too.", "Energies are from the Fermi level, and states are counted down to −12 eV, or −17 for La 5d. A shell may have gaps between its marks, so its centre is a mean and needn't be a level. Weight in a distant band can pull a mark far out, and the centre too.", "Densities of states are of both spins, and are converged to about 5%, except beside narrow peaks and in dips. Those at the Fermi level are averaged over about 0.1 eV, so beside a steep edge they take in its tail.", "The rest of the states lies in shells that aren't named, such as most elements' outer s, or in no orbital, as between the atoms. Most metals' empty p shells aren't projected on, so their neighbours' counts and shares take in part of that weight.", "The d shell of La is wide enough to take in part of the neighbours' states, so its weight in the filled states and at the Fermi level can be too high.", "The f shell of La is empty in the free atom, so its count is mixed in from other states, and its weight in the filled states and at the Fermi level depends much on the projection.", "The remaining notes are on the crystal's structure and ground state.", "r²SCAN puts the magnetic metals Cr, Fe and Co too low in energy beside many of their compounds, so one that has been made can seem unstable, most of all where that element is among its competing phases.", "r²SCAN can give a metal moments that are too large, or that the real one lacks, and can choose the wrong order."], "values": {"filled_shells": {"La 5d": {"electrons_per_atom": 2.3, "centre_eV": -2.06, "lower_mark_eV": -4.4, "upper_mark_eV": -0.2}, "La 4f": {"electrons_per_atom": 0.2, "centre_eV": -1.6, "lower_mark_eV": -3.4, "upper_mark_eV": -0.2}, "Mn 3d": {"electrons_per_atom": 5.6, "centre_eV": -2.5, "lower_mark_eV": -4.1, "upper_mark_eV": -0.9}, "Co 3d": {"electrons_per_atom": 7.8, "centre_eV": -2.31, "lower_mark_eV": -4.0, "upper_mark_eV": -1.0}}, "states_at_the_fermi_level_per_eV_per_atom": 1.2, "mean_states_per_eV_per_atom_in_ranges_from_the_fermi_level": {"−1.5 to 0 eV": 1.14, "−0.3 to 0 eV": 1.08, "0 to 0.3 eV": 0.99, "0 to 1.5 eV": 1.05}, "shares_at_the_fermi_level_percent": {"Co 3d": 36, "La 5d": 28, "Mn 3d": 19, "La 4f": 2, "the rest": 15}, "states_at_the_fermi_level_per_eV_per_atom_of_its_element": {"La 5d": 1.33, "La 4f": 0.1, "Mn 3d": 0.93, "Co 3d": 0.85}}, "structure": {"cell": {"a": 4.254, "c": 15.083}, "sites": [["La", "3a", 0, 0, 0], ["Mn", "3b", 0, 0, 0.5], ["Co", "6c", 0, 0, 0.1818]], "relaxed_in": "r²SCAN", "starting_structure": "a calculated one from the Alexandria database"}, "ground_state": {"method": "r²SCAN", "program": "our DFT code", "energy_above_hull_meV_per_atom": 219, "magnetic_order": "antiferromagnetic"}, "notes_on_the_results": {"notes": ["Within 1.5 eV of the Fermi level the density of states, per eV and atom and averaged over about 0.1 eV, is highest (2.38) at −1.45 eV. Within 1.5 eV of the Fermi level it is lowest (0.46) at −0.50 eV."]}, "run_times": {"this_property": ["Our DFT code, r²SCAN single point with density of states (8 atoms, 10×10×10 k-mesh, 18×18×18 k-mesh for the density of states, spin-polarised): 1.8 min on 16 vCPUs (Intel Xeon)."]}}